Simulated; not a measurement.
{"series": "Displacing an atom A, bonded to 4 X, in crystals AX of the wurtzite structure, with the kick's direction fixed (random direction 1, along [0.78 0.11 −0.89 −1], 52° from pointing at a bonded neighbour)", "what_changes": "the crystal", "about": "These values are gathered from the members' own records, and the series may have further members that aren't given here. A pair of members is compared in the methods that have both. The methods disagree on it if two put it in opposite orders, each by more than any stated margin, and it's otherwise too close to tell if one is within that margin. Signs are counted likewise. A percentage is null where the mean size is within the margin. Agreement between methods doesn't show that they're right.", "quantities": [{"quantity": "the threshold displacement energy for any lasting damage, in eV", "methods_and_checks": ["Molecular dynamics in r²SCAN, in VASP, from rest, in cells of about 140 to 200 atoms. The damage may be among any of the crystal's elements, and not only the struck one. In tetrahedral semiconductors this method passed its check against measurements. It sets r²SCAN's least threshold for a vacancy and an interstitial, over 10 to 16 directions, against one study's least threshold for each atom, as measured by irradiation with electrons: Si in Si, 10.4 against 12.9 eV (−19%, Loferski and Rappaport, Phys. Rev. 111, 432 (1958)); Ge in Ge, 9.52 against 14.5 eV (−34%, Loferski and Rappaport, Phys. Rev. 111, 432 (1958)); C in diamond, 31.1 against 35 eV (−11%, Phys. Rev. B 14, 3690 (1976)); C in SiC (3C), 18 against 21 eV (−14%, Limoge, C. R. Physique 9, 370 (2008)); As in GaAs, 10.4 against 10 eV (+4%, Barry et al., IEEE Trans. Nucl. Sci. 37, 1726 (1990)); P in InP, 10.4 against 8 eV (+30%, Massarani and Bourgoin, Phys. Rev. B 34, 2470 (1986)); Ga in GaN, 23.7 against 19 eV (+25%, IEEE Trans. Nucl. Sci. (2002)). The median error is 19%, against a pass mark of 25%. Of the 13 pairs whose measured values differ by a factor of 1.5 or more, 11 are in the right order, against a mark of 80%, and the error in their log ratios is 32% of those ratios' size, against a mark of 50%. Our rule for an empty site was changed after InP's first results had been seen. That is 7 of the 14 atoms that were planned, and the rest were left out for their cost and their little use in chips. Indium in InP wasn't among them, as its two measurements disagree (3 to 4 eV, and 6.7), but our 10.4 eV is at least 55% over both, and with 6.7 the pairs' order would just miss its mark. Our damage may be among any element and has to last only a picosecond or less, whereas a measurement is put down to one element, and sees only defects that last far longer."], "members": [{"member": "Al in AlN", "r²SCAN": 41.0}, {"member": "Ga in GaN", "r²SCAN": 28.4}]}, {"quantity": "the threshold displacement energy for a vacancy and an interstitial, in eV", "methods_and_checks": ["Molecular dynamics in r²SCAN, in VASP, from rest, in cells of about 140 to 200 atoms. The damage may be among any of the crystal's elements, and not only the struck one. In tetrahedral semiconductors this method passed its check against measurements. It sets r²SCAN's least threshold for a vacancy and an interstitial, over 10 to 16 directions, against one study's least threshold for each atom, as measured by irradiation with electrons: Si in Si, 10.4 against 12.9 eV (−19%, Loferski and Rappaport, Phys. Rev. 111, 432 (1958)); Ge in Ge, 9.52 against 14.5 eV (−34%, Loferski and Rappaport, Phys. Rev. 111, 432 (1958)); C in diamond, 31.1 against 35 eV (−11%, Phys. Rev. B 14, 3690 (1976)); C in SiC (3C), 18 against 21 eV (−14%, Limoge, C. R. Physique 9, 370 (2008)); As in GaAs, 10.4 against 10 eV (+4%, Barry et al., IEEE Trans. Nucl. Sci. 37, 1726 (1990)); P in InP, 10.4 against 8 eV (+30%, Massarani and Bourgoin, Phys. Rev. B 34, 2470 (1986)); Ga in GaN, 23.7 against 19 eV (+25%, IEEE Trans. Nucl. Sci. (2002)). The median error is 19%, against a pass mark of 25%. Of the 13 pairs whose measured values differ by a factor of 1.5 or more, 11 are in the right order, against a mark of 80%, and the error in their log ratios is 32% of those ratios' size, against a mark of 50%. Our rule for an empty site was changed after InP's first results had been seen. That is 7 of the 14 atoms that were planned, and the rest were left out for their cost and their little use in chips. Indium in InP wasn't among them, as its two measurements disagree (3 to 4 eV, and 6.7), but our 10.4 eV is at least 55% over both, and with 6.7 the pairs' order would just miss its mark. Our damage may be among any element and has to last only a picosecond or less, whereas a measurement is put down to one element, and sees only defects that last far longer."], "members": [{"member": "Al in AlN", "r²SCAN": 41.0}, {"member": "Ga in GaN", "r²SCAN": 28.4}]}, {"quantity": "the energy stored in the relaxed damage that the weakest damaging kick leaves, in eV", "methods_and_checks": ["Single points in VASP, without spin, on the damage that r²SCAN's molecular dynamics left, relaxed in r²SCAN. The members' damage may be of different kinds. These energies haven't been checked against measurements."], "members": [{"member": "Al in AlN", "r²SCAN": 11.44, "PBEsol": 10.88, "RPBE": 11.13, "HSE06": 11.34}, {"member": "Ga in GaN", "r²SCAN": 11.37, "PBEsol": 10.7, "RPBE": 11.02, "HSE06": 11.38}], "agreement": {"margin": 0.2, "all methods": {"on_each_member's_sign": {"agree": 2, "disagree": 0}, "on_each_pair's_order": {"agree": 0, "disagree": 0, "too_close_to_tell": 1}}, "PBEsol against r²SCAN": {"on_each_member's_sign": {"agree": 2, "disagree": 0}, "on_each_pair's_order": {"agree": 0, "disagree": 0, "too_close_to_tell": 1}, "mean_difference": -0.615, "mean_absolute_difference_as_percent_of_the_mean_size": 5.4, "mean_absolute_difference_in_changes_between_members_as_percent_of_their_mean_size": null}, "RPBE against r²SCAN": {"on_each_member's_sign": {"agree": 2, "disagree": 0}, "on_each_pair's_order": {"agree": 0, "disagree": 0, "too_close_to_tell": 1}, "mean_difference": -0.33, "mean_absolute_difference_as_percent_of_the_mean_size": 2.9, "mean_absolute_difference_in_changes_between_members_as_percent_of_their_mean_size": null}, "HSE06 against r²SCAN": {"on_each_member's_sign": {"agree": 2, "disagree": 0}, "on_each_pair's_order": {"agree": 0, "disagree": 0, "too_close_to_tell": 1}, "mean_difference": -0.045, "mean_absolute_difference_as_percent_of_the_mean_size": 0.5, "mean_absolute_difference_in_changes_between_members_as_percent_of_their_mean_size": null}}}]}